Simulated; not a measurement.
{"formula": "Cu2TiIn", "space_group": "P6_3/mmc", "property": "relaxed structure and formation energy", "method": {"name": "r²SCAN", "program": "dft", "known_error": "On alloys and other crystals with few anions or none in our tests, it missed measured formation enthalpies by 0.05 eV per atom and volumes by 1.5% on average. Its competing phases and elements may have used any of our builds. Put on one zero, their energies agreed within 0.13 meV per atom in nine of ten, but about one magnetic run in fifty ended in another state."}, "notes": ["A learned potential took the relaxation's first steps, and DFT finished it. No distortion of lower symmetry was looked for, except any that an order of spins or orbitals brings, so the crystal may be unstable against one.", "The hull is built from a list of measured and predicted phases of these elements, in the same method. Most of those were relaxed by a learned potential and then loosely by DFT, which in a few left the potential's cell as it was.", "In our tests the cohesive energies of 22 transition metals missed by 0.4 eV per atom on average, and a compound carries its elements' errors in proportion.", "The states at the Fermi level are averaged over about 0.1 eV.", "The formation energy is relative to fcc Cu, ω-Ti (lower in r²SCAN than its usual form) and tetragonal In."], "structure": {"cell": {"a": 4.304, "c": 7.687}, "sites": [["Cu", "4f", "1/3", "2/3", 0.5948], ["Ti", "2c", "1/3", "2/3", 0.25], ["In", "2a", 0, 0, 0]], "relaxed_in": "r²SCAN", "before_relaxation": {"source": "a calculated one from the Alexandria database", "space_group": "P6_3/mmc", "cell": {"a": 4.35, "c": 7.76}, "sites": [["Cu", "4f", "1/3", "2/3", 0.5949], ["Ti", "2c", "1/3", "2/3", 0.25], ["In", "2a", 0, 0, 0]]}}, "values": {"formation_energy_eV_per_atom": -0.112, "energy_above_hull_meV_per_atom": 48, "cohesive_energy_eV_per_atom": 3.83, "band_gap_eV": 0.0, "states_at_fermi_level_per_eV_per_atom": 0.4, "unenhanced_sommerfeld_coefficient_mJ_per_K2_per_mol_of_atoms": 0.95, "density_g_per_cm3": 7.8, "volume_Å3_per_atom": 15.42, "magnetic_order": "none", "dimensions_of_bonding": 3, "is_polar": false, "nearest_neighbours_Å": {"Cu–Cu": 2.39, "Cu–In": 2.59, "Cu–Ti": 2.65}, "neighbours": {"Cu": "4 Cu (1 at 2.39 and 3 at 2.88 Å), 3 In at 2.59 Å and 4 Ti (1 at 2.65 and 3 at 2.76 Å)", "Ti": "8 Cu (2 at 2.65 and 6 at 2.76 Å) and 6 In at 3.14 Å", "In": "6 Cu at 2.59 Å and 6 Ti at 3.14 Å"}, "shortest_distances_of_other_pairs_Å": {"In–In": 3.84}, "lowest_mixture_of_other_formulas": [{"formula": "Ti2Cu2In", "space_group": "P4_2/mnm", "share_of_atoms": 0.469, "formation_energy_eV_per_atom": -0.223, "structure_is_by_analogy": true}, {"formula": "Cu", "share_of_atoms": 0.312}, {"formula": "Ti2In5", "space_group": "P4/mbm", "share_of_atoms": 0.219, "formation_energy_eV_per_atom": -0.251, "structure_is_from": "the Materials Project"}], "energy_above_that_mixture_meV_per_atom": 48}, "measured": ["Measured on TiInCu2 (Fm-3m): volume 15.05 Å³/atom (diffraction)."], "notes_on_the_results": {"notes": ["Another structure of this formula, a measured one (COD 1524872) in space group Fm-3m, lies 45 meV per atom below the crystal. That structure has a formation energy of −0.157 eV per atom and 14.9 Å³ per atom, and is listed with 4 atoms in its primitive cell. On its own mesh of k-points, that structure's gap is zero in r²SCAN.", "No lower state came from starting with parallel or opposed spins."]}, "run_times": {"relaxation_and_ground_state": ["The learned potential PET-MAD, first guess at the structure, which DFT may not use (8 atoms): 10 s on 4 vCPUs (AMD EPYC).", "r²SCAN single point, 8 runs (8 atoms): from 6 s (320 k-points, light settings) to 12 s (320 k-points, spin-polarised, light settings) on 4 vCPUs, summing to 68 s.", "r²SCAN single point, 3 runs (16 atoms, spin-polarised, light settings): from 10 s (192 k-points) to 17 s (160 k-points) on 16 vCPUs (AMD EPYC), summing to 39 s.", "r²SCAN relaxation (8 atoms, 405 k-points, 4 steps): 9 s on 4 vCPUs (Intel Xeon).", "r²SCAN single point with band energies (8 atoms, 405 k-points, bands at 155 k-points): 16 s on 4 vCPUs (AMD EPYC).", "Together these used 17 vCPU-minutes."]}}